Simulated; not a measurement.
{"formula": "Pa2ZnSi3", "space_group": "P-6m2", "property": "relaxed structure and formation energy", "method": {"name": "r²SCAN", "program": "dft", "known_error": "On compounds of Pa to Cm in our tests, with or without rVV10, it missed over 50 measured formation enthalpies by 0.07 to 0.08 eV per atom and 147 volumes by 2.2% on average. Its competing phases and elements may have used any of our builds. Put on one zero, their energies agreed within 0.13 meV per atom in nine of ten, but about one magnetic run in fifty ended in another state."}, "notes": ["A learned potential took the relaxation's first steps, and DFT finished it. No distortion of lower symmetry was looked for, except any that an order of spins or orbitals brings, so the crystal may be unstable against one.", "The values with spin–orbit coupling rest on a further run, with no atom moved and the spins started along c. All the others leave it out. With Pa to Cm we haven't tested the coupling's effect on the formation energy against measurement, and it can differ much between functionals and between programs.", "The hull is built from a list of measured and predicted phases of these elements, in the same method. Most of those were relaxed by a learned potential and then loosely by DFT, which in a few left the potential's cell as it was.", "In our tests the cohesive energies of Th to Cm missed by up to 1 eV per atom.", "The states at the Fermi level are averaged over about 0.1 eV.", "A label such as Si1 counts that element's sites, in the structure's order.", "Our list of phases has no other structure of this formula, so none was compared.", "Few compounds of Pa have been made, so a missing competing phase is likelier than usual.", "Protactinium has no stable isotope, so this crystal is radioactive.", "DFT can miss strong correlation in the 5f bands of protactinium, so the real states at the Fermi level may be quite different."], "caution": "Some of these results are doubtful; see the notes after them.", "structure": {"cell": {"a": 4.056, "c": 7.959}, "sites": [["Pa", "2g", 0, 0, 0.264], ["Zn", "1c", "1/3", "2/3", 0], ["Si", "1d", "1/3", "2/3", 0.5], ["Si", "1e", "2/3", "1/3", 0], ["Si", "1f", "2/3", "1/3", 0.5]], "relaxed_in": "r²SCAN", "before_relaxation": {"source": "a guess, made by putting other elements into another crystal's structure, and relaxing or resizing it with learned potentials", "space_group": "P-6m2", "cell": {"a": 4.065, "c": 7.903}, "sites": [["Pa", "2g", 0, 0, 0.2656], ["Zn", "1c", "1/3", "2/3", 0], ["Si", "1d", "1/3", "2/3", 0.5], ["Si", "1e", "2/3", "1/3", 0], ["Si", "1f", "2/3", "1/3", 0.5]]}}, "values": {"formation_energy_eV_per_atom": -0.474, "energy_above_hull_meV_per_atom": 0, "cohesive_energy_eV_per_atom": 5.18, "band_gap_eV": 0.0, "states_at_fermi_level_per_eV_per_atom": 1.0, "unenhanced_sommerfeld_coefficient_mJ_per_K2_per_mol_of_atoms": 2.35, "density_g_per_cm3": 8.96, "volume_Å3_per_atom": 18.89, "magnetic_order": "antiferromagnetic", "kind_of_order_is_decided_in_this_method": false, "net_moment_μB_per_formula_unit": 0.0, "formation_energy_with_spin_orbit_eV_per_atom": -0.499, "band_gap_with_spin_orbit_eV": 0.0, "states_at_fermi_level_with_spin_orbit_per_eV_per_atom": 1.01, "dimensions_of_bonding": 3, "is_polar": false, "nearest_neighbours_Å": {"Si–Si": 2.34, "Zn–Si": 2.34, "Pa–Si": 3.0}, "neighbours": {"Pa": "9 Si (6 at 3.00 and 3 at 3.15 Å), 3 Zn at 3.15 Å and 1 Pa at 3.76 Å", "Zn": "3 Si at 2.34 Å and 6 Pa at 3.15 Å", "Si1": "3 Si at 2.34 Å and 6 Pa at 3.00 Å", "Si2": "3 Zn at 2.34 Å and 6 Pa at 3.15 Å", "Si3": "3 Si at 2.34 Å and 6 Pa at 3.00 Å"}, "lowest_mixture_of_other_formulas": [{"formula": "PaSi2", "space_group": "P6/mmm", "share_of_atoms": 0.654, "formation_energy_eV_per_atom": -0.523, "structure_is_by_analogy": true}, {"formula": "Pa2Zn17", "space_group": "R-3m", "share_of_atoms": 0.186, "formation_energy_eV_per_atom": -0.16, "structure_is_by_analogy": true}, {"formula": "Pa3Si2", "space_group": "P4/mbm", "share_of_atoms": 0.159, "formation_energy_eV_per_atom": -0.492, "structure_is_by_analogy": true}], "energy_above_that_mixture_meV_per_atom": -23}, "notes_on_the_results": {"notes": ["The formation energy is relative to tetragonal Pa, hcp Zn and diamond Si.", "The relaxed crystal is itself among the listed phases, one built by analogy with a form of Th₂CuSi₃.", "The magnetic order is undecided, since the lowest states are too close to rank with confidence. DFT often gives a metal weak moments that the real one lacks, so this one's may not be real."]}, "run_times": {"relaxation_and_ground_state": ["The learned potential PET-MAD, first guess at the structure, which DFT may not use (6 atoms): 18 s on 4 vCPUs (AMD EPYC).", "r²SCAN single point, 16 runs: from 7 s (6 atoms, 405 k-points, light settings) to 57 s (6 atoms, 1,152 k-points, spin-polarised) on 4 vCPUs (Intel Xeon), summing to 8.2 min.", "r²SCAN single point, 5 runs (12 atoms, spin-polarised): from 8 s (250 k-points, light settings) to 97 s (576 k-points) on 16 vCPUs, summing to 2.9 min.", "r²SCAN relaxation (6 atoms, 405 k-points, spin-polarised, 6 steps): 55 s on 16 vCPUs (Intel Xeon).", "r²SCAN single point with band energies (12 atoms, 576 k-points, bands at 108 k-points, spin-polarised): 63 s on 16 vCPUs (Intel Xeon).", "r²SCAN single point with density of states, 2 runs (12 atoms, 98 k-points, 784-point k-mesh for the density of states, spin-polarised): 22 to 30 s each on 16 vCPUs (Intel Xeon).", "r²SCAN+SOC single point with density of states (12 atoms, 98 k-points, 784-point k-mesh for the density of states): 52 s on 16 vCPUs (Intel Xeon).", "Together these used 2.3 vCPU-hours."]}}